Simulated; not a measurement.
{"formula": "Y2O3", "space_group": "Ia-3", "property": "a first look at the mean thermal expansion and, from orthorhombic up, each axis's", "method": {"name": "quasi-harmonic phonons in a learned potential, starting from the crystal as relaxed in r²SCAN", "program": "the learned potential PET-OMAD", "settings": {"potential": "PET-OMAD"}, "run_in": "PET-OMAD", "by_quantity": ["bulk modulus: PET-OMAD, Reuss's bound at 300 K, on a structure that the potential relaxed and DFT didn't", "Grüneisen parameter, linear thermal expansion: PET-OMAD, quasi-harmonic to first order, on a structure that the potential relaxed and DFT didn't, at 300 K", "heat capacity: PET-OMAD, quasi-harmonic to first order, at constant pressure, on a structure that the potential relaxed and DFT didn't, at 300 K", "mean linear thermal expansion: PET-OMAD, quasi-harmonic to first order, on a structure that the potential relaxed and DFT didn't"], "in_general": "The potential, not DFT, relaxes the crystal, whose phonons are calculated with it pulled and pushed. Grüneisen's relation gives the expansion, at the volume of 0 K. A potential's phonons can change erratically with strain. Which axis expands most is often wrong. The potential gives the forces and stresses. Our own scripts relax the crystal and take its compliance and force constants by finite differences, phonopy interpolates those, and the scripts sum over the modes.", "caveats": ["This first-order formula was chosen here over the full quasi-harmonic one because it matched measured expansions better, and this crystal may have been among those compared."]}, "structure": {"cell": {"a": 10.61}, "sites": [["Y", "8a", 0, 0, 0], ["Y", "24d", 0.2825, 0, 0.25], ["O", "48e", 0.0983, 0.1408, 0.6299]], "relaxed_in": "r²SCAN", "starting_structure": "a measured one from the Crystallography Open Database"}, "values": {"mean_linear_thermal_expansion_at_300_K_by_a_learned_potential_in_10⁻⁶/K": 6.9, "mean_linear_thermal_expansion_from_300_to_1000_K_by_a_learned_potential_in_10⁻⁶/K": 8.1, "mean_Grüneisen_parameter_at_300_K_by_a_learned_potential": 1.27, "thermal_pressure_coefficient_at_300_K_by_a_learned_potential_in_MPa/K": 2.92, "Reuss_bulk_modulus_at_300_K_by_a_learned_potential_in_GPa": "138.7 (and 143.3 at 0 K without vibrations)", "heat_capacity_at_constant_pressure_at_300_K_by_a_learned_potential_in_J/(K·mol_of_atoms)": 20.6, "thermal_expansion_along_a_at_300_K_by_a_learned_potential_in_10⁻⁶/K": 6.9, "thermal_expansion_along_b_at_300_K_by_a_learned_potential_in_10⁻⁶/K": 6.9, "thermal_expansion_along_c_at_300_K_by_a_learned_potential_in_10⁻⁶/K": 6.9}, "notes_on_the_results": {"notes": ["Thermal expansion, quasi-harmonic to first order, in the learned potential PET-OMAD, which learned PBEsol. The potential itself relaxed the crystal, to 14.64 Å³ per atom, and every value here is for that structure, which DFT didn't relax. The phonons are on a dense mesh, with the crystal pulled and pushed a little. It leaves out electrons, spins, defects, melting and other changes of phase, and any anharmonicity beyond the modes' shift with strain.", "At 300 K the mean linear coefficient is 6.9 × 10⁻⁶/K. The mean coefficient is 2.1 at 100 K, 5.4 at 200 K, 7.7 at 400 K, 8.0 at 500 K, 8.4 at 700 K, 8.6 at 1000 K and 8.6 at 1300 K, and averages 8.1 from 300 to 1000 K. The modes and the stiffness are kept as at 0 K, so a real crystal's coefficient usually rises further when hot.", "At 300 K the coefficient is the mean Grüneisen parameter, 1.27, times the heat capacity, 2.30 J/(K cm³), over three times the bulk modulus, 140.2 GPa by Reuss's bound, all at the volume that zero-point motion gives at 0 K. The first two multiply to the thermal pressure coefficient, by which the pressure rises at fixed volume: 2.92 MPa/K.", "The lowest third of the modes, at 153 cm⁻¹ on average and with 90% of their kinetic energy on Y, have a Grüneisen parameter of 0.79, and add 1.7 × 10⁻⁶/K to the mean coefficient. For the middle third (311 cm⁻¹ on average, 75% on O, which may mix unlike modes) those are 1.65 and 3.1, and for the highest (467 cm⁻¹, 96% on O) 1.48 and 2.2.", "Zero-point motion changes the static crystal's volume by +0.64%, and warming to 300 K by a further +0.33%. That takes the bulk modulus from the static crystal's 143.3 GPa to 138.7. The heat capacity at 300 K is 20.4 J/(K·mol of atoms) at constant volume, and 20.6 at constant pressure."]}, "run_times": {"this_calculation": ["The learned potential PET-OMAD, relaxation (40 atoms): 13 s on 4 vCPUs (Intel Xeon).", "The learned potential PET-OMAD, relaxation, and quasi-harmonic phonons in supercells (40-atom unit cell): 2.0 min on 16 vCPUs (AMD EPYC).", "Together these used 32 vCPU-minutes."]}}